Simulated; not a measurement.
{"formula": "Ba2ZrO3", "space_group": "Immm", "property": "Bader charges", "method": {"name": "r²SCAN, with Bader's analysis of the density", "program": "our DFT code", "known_error": "In our tests on over 100 crystals, our DFT code's and VASP's mean charges of an element differed by 0.01 e in the median, and by about 0.3 e at most, in perchlorates, where our DFT code's match a calculation with all the electrons."}, "notes": ["A Bader charge is not an oxidation state: in a salt it's usually smaller, and in an alloy it also counts how the atoms share the space.", "Our own script averages the atoms' charges, and gives any maximum of the density on a bond between two like atoms of a non-metal or metalloid to those atoms.", "Electrons between the atoms, as in an electride, count as an atom's unless the density has a maximum there."], "caution": "The crystal's structure or ground state is in some doubt; see the notes after the results.", "values": {"mean_charges_e": {"Ba": 1.39, "Zr": 1.54, "O": -1.44}, "mean_basin_volumes_Å3": {"Ba": 25.2, "Zr": 18.8, "O": 15.3}}, "structure": {"cell": {"a": 3.949, "b": 4.24, "c": 13.744}, "sites": [["Ba", "4i", 0, 0, 0.3508], ["Zr", "2a", 0, 0, 0], ["O", "2d", 0.5, 0, 0.5], ["O", "4i", 0, 0, 0.1518]], "relaxed_in": "r²SCAN", "starting_structure": "a calculated one from the Alexandria database"}, "ground_state": {"method": "r²SCAN", "program": "our DFT code", "energy_above_hull_meV_per_atom": 121, "magnetic_order": "none"}, "notes_on_the_results": {"notes": ["The remaining notes are on the crystal's structure and ground state.", "The ground state's bands, in r²SCAN, touch or overlap only slightly, and that functional can close a real gap."]}, "run_times": {"this_property": ["Our DFT code, r²SCAN single point with Bader charges (6 atoms, 800 k-points): 17 s on 4 vCPUs (AMD EPYC)."]}}